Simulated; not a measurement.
{"formula": "LiTlSiF6", "space_group": "P312", "property": "refractive index and optical absorption", "method": {"name": "r²SCAN by independent particles, moved to HSE06's gap, without excitons, local fields, phonons or spin–orbit coupling", "program": "dft", "known_error": "In our tests on 54 crystals with direct gaps over 1.2 eV, it missed the refractive index measured below the gap by 3% on average, while Abbe numbers were about a quarter too high, and absorption near the edge was often only half the measured."}, "notes": ["If p, d or f levels of Tl form a band edge, spin–orbit coupling mixes them, which can shrink the spread between polarisations.", "The onsets share the error of HSE06's gap. In our tests on ten halides of Tl or Pb, HSE06 without spin–orbit coupling missed the measured gap by 0.3 eV on average, either way.", "In our tests on five halides of Tl or Pb, HSE06's gap with the coupling was 0.4 to 1.0 eV narrower than the measured one.", "The remaining notes are on the crystal's structure and ground state.", "Without spin–orbit coupling, the gap in r²SCAN of a halide of Tl or Pb is typically about 10% too narrow.", "With spin–orbit coupling a gap in r²SCAN is usually too narrow, so it needn't be nearer the real one than the gap without."], "caution": "Some of these results are doubtful; see the notes after them.", "values": {"refractive_index_at_long_wavelengths": 1.5, "electronic_permittivity": 2.25, "refractive_index_at_589_nm": 1.52, "refractive_index_at_589_nm_by_polarisation": {"across c": 1.52, "along c": 1.51}, "birefringence_at_long_wavelengths": 0.001, "birefringence_at_589_nm": 0.001, "abbe_number": 49, "onset_of_direct_absorption_at_1_per_μm_eV": 6.53, "onset_above_band_gap_eV": 0.21, "onset_of_direct_absorption_at_10_per_μm_eV": 6.56, "direct_absorption_at_589_nm_per_μm": 0, "efficiency_of_an_ideal_solar_cell_0.5_μm_thick_by_direct_absorption_percent": 0.0}, "structure": {"cell": {"a": 5.007, "c": 6.041}, "sites": [["Li", "1a", 0, 0, 0], ["Tl", "1d", "1/3", "2/3", 0.5], ["Si", "1e", "2/3", "1/3", 0], ["F", "6l", 0.3805, 0.0649, 0.8387]], "relaxed_in": "r²SCAN", "starting_structure": "a calculated one from the Alexandria database"}, "ground_state": {"method": "r²SCAN", "program": "dft", "energy_above_hull_meV_per_atom": 19, "magnetic_order": "none"}, "notes_on_the_results": {"notes": ["Every transition is moved up by 0.76 eV, which makes the least direct gap 6.53 eV, as in HSE06. The band gap in HSE06 is 6.32 eV, and without phonons nothing is absorbed between the two.", "The transition across r²SCAN's least direct gap, at M, is allowed: its Kane energy 2|p|²/m is 2.79 eV, as a mean over polarisations (4.2 across c and 0.00 along c).", "Some polarisation reaches 1 per μm at 6.53 eV, and at 6.81 eV all of them do, a spread of 0.28 eV. By axis, it is first reached at 6.53 eV across c and 6.81 eV along c.", "Up to 14 eV, the mean ε₂, smoothed by 0.1 eV, has peaks of 1.9 at 7.1 eV, 2.1 at 8.5 eV, 2.9 at 9.3 eV and 1.0 at 10.6 eV.", "Spin–orbit coupling, which is left out, narrows the least direct gap by 0.25 eV, and may move the onsets by as much."]}, "run_times": {"this_property": ["HSE06 single point with band energies (9 atoms, 48 k-points, bands at 3 k-points): 17 s on 16 vCPUs (Intel Xeon).", "r²SCAN single point with independent-particle optics (9 atoms, 150 k-points, 75-point k-mesh for the optics, 62 bands, k·p interpolation between the k-points): 27 s on 4 vCPUs (Intel Xeon).", "r²SCAN single point with independent-particle optics (9 atoms, 150 k-points, 1 k-point for the optics, 20 empty bands): 11 s on 4 vCPUs (Intel Xeon).", "Together these used 7.1 vCPU-minutes."]}}